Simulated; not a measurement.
{"formula": "Fe3Al2Si3", "space_group": "P-1", "property": "vacancy", "of": {"defect": "Fe vacancy", "site": ["Fe", "2i", 0.3645, 0.028, 0.2328], "charge": 0}, "method": {"name": "r²SCAN supercell, relaxed in a fixed cell", "program": "dft", "known_error": "In 25 pure metals the vacancy's energy was 0.3 eV from the measured one on average and up to 1.1 eV off, and five vacancies other than O's in compounds with a gap were 0.2 to 1.1 eV too low; no alloy or metallic compound was checked, and of magnetic compounds only two oxides, whose O vacancies were 0.3 and 0.9 eV too high."}, "notes": ["It is in a supercell of 96 atoms that repeats every 10.1 Å.", "In the compound the chemical potential of Fe is at most its element's, and wherever it is lower, the vacancy costs less by as much.", "Only the neutral defect was calculated, though in a crystal with a gap a charged one may cost less.", "An element's sites are numbered in the order in which the structure lists them.", "The remaining notes are on the crystal's structure and ground state.", "In an intermetallic compound, boride, carbide or silicide of a transition metal, the gap in r²SCAN can be too wide as well as too narrow."], "values": {"formation_energy_with_its_atom_put_in_its_element_eV": 1.78, "the_same_with_no_atom_moved_eV": 2.23, "element_as": "ferromagnetic bcc Fe (space group Im-3m)", "change_of_net_moment_muB": 0.0}, "structure": {"cell": {"a": 4.561, "b": 6.27, "c": 7.392, "alpha": 101.85, "beta": 106.78, "gamma": 100.58}, "sites": [["Fe", "2i", 0.0393, 0.2914, 0.4143], ["Fe", "2i", 0.1345, 0.3181, 0.0569], ["Fe", "2i", 0.3645, 0.028, 0.2328], ["Al", "2i", 0.0503, 0.6443, 0.272], ["Al", "2i", 0.4135, 0.6749, 0.0512], ["Si", "2i", 0.1802, 0.9771, 0.8876], ["Si", "2i", 0.2752, 0.0411, 0.5322], ["Si", "2i", 0.4582, 0.587, 0.6521]], "relaxed_in": "r²SCAN", "starting_structure": "a measured one from the Crystallography Open Database"}, "ground_state": {"method": "r²SCAN", "program": "dft", "energy_above_hull_meV_per_atom": 0, "magnetic_order": "none"}, "notes_on_the_results": {"notes": ["Of the sites that DFT relaxed, the cheapest is Fe3.", "Relaxing moves the nearest atoms: 6 Si by between 0.17 Å inwards and 0.13 Å outwards; 1 Al by 0.07 Å inwards.", "The crystal's gap in r²SCAN is 0.41 eV, and the vacancy leaves 2.0 empty states in it, about 0.2 eV above the valence band.", "A learned potential (PET-OMat) gave DFT its first guesses, and found no other low minimum by pushing the atoms around this vacancy. Also relaxed: Fe2, 0.18 eV higher (its largest move is Al's 0.26 Å); Fe1, 0.46 eV higher (its largest move is Si's 0.26 Å)."]}, "run_times": {"this_property": ["The learned potential PET-OMat, relaxations of a supercell with a vacancy (95 atoms, 3 defect positions): 41 s on 16 vCPUs (AMD EPYC).", "r²SCAN relaxation in a fixed cell, 6 runs (12 k-points): from 5.8 min (95 atoms, 5 steps) to 33 min (95 atoms, spin-polarised, 4 steps) on 16 vCPUs (AMD EPYC), summing to 97 min.", "r²SCAN single point, 8 runs: from 31 s (16 atoms, 288 k-points) to 52 min (95 atoms, 12 k-points, spin-polarised) on 16 vCPUs, summing to 2.2 h.", "r²SCAN single point (16 atoms, 72 k-points): 21 s on 4 vCPUs (Intel Xeon).", "r²SCAN single point, 2 runs (95 atoms, 12 k-points, spin-polarised): 21 to 38 min each on 32 vCPUs.", "r²SCAN single point, with its SCF unconverged (95 atoms, 12 k-points, spin-polarised): 19 min on 16 vCPUs (AMD EPYC).", "Together these used 98 vCPU-hours.", "Its runs, timed or not, include those on the perfect crystal, but not any shared ones behind its element's energy."]}}